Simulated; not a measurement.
{"material": "amorphous Zn₄₂Sn₂₇Ge₁₈Al₁₃ oxide", "nominal_atomic_percent": {"Al": 5.17, "Ge": 7.16, "O": 60.24, "Sn": 10.74, "Zn": 16.7}, "how_its_cells_were_made": "The learned potential PET-MAD-S 1.6 cooled 6 melts of about 101 atoms (starting temperature 2900 to 3800 K) at 64 to 84 K/ps, with its pressure corrected to DFT's, to 45% of their starting temperature, and then to 300 K in a few ps. VASP, in r²SCAN+rVV10 without spin, then relaxed each glass's atoms and volume at 0 K. Springs kept the hot anions from pairing. So fast a quench leaves more disorder than a real glass has, and the composition may really crystallise or unmix.", "cell": "Number 1 of 6. One cell's values scatter about the glass's.", "atoms_in_the_cell": {"Al": 6, "Ge": 7, "O": 62, "Sn": 11, "Zn": 17}, "structure": {"method": "A learned potential's quench, last relaxed in r²SCAN+rVV10 by our DFT code.", "cubic_cell_side_angstrom": 10.684, "positions_angstrom": {"Al": [[5.09, 7.97, 7.43], [6.72, 3.49, 2.72], [7.18, 1.01, 0.52], [5.05, 4.99, 6.53], [0.45, 6.59, 5.42], [8.03, 0.88, 8.59]], "Ge": [[6.3, 2.12, 5.84], [2.97, 0.45, 0.59], [4.55, 0.02, 5.82], [1.7, 2.98, 3.44], [8.03, 8.31, 8.6], [9.96, 1.94, 5.25], [10.15, 5.94, 8.28]], "O": [[7.8, 2.24, 9.87], [6.36, 3.82, 6.45], [1.23, 8.93, 3.66], [2.68, 10.68, 5.64], [6.22, 2.25, 1.42], [9.7, 5.42, 0.39], [1.55, 9.48, 8.23], [4.49, 9.89, 4.15], [8.73, 6.92, 7.79], [1.22, 1.4, 2.79], [8.94, 8.73, 10.03], [9.25, 4.41, 8.63], [2.93, 9.84, 1.87], [1.56, 2.56, 7.9], [6.43, 7.67, 3.33], [9.11, 3.44, 5.49], [7.02, 5.33, 10.68], [6.68, 0.16, 9.64], [8.9, 0.49, 1.11], [7.68, 1.76, 7.08], [6.33, 0.34, 5.35], [6.2, 2.45, 4.06], [3.76, 1.55, 1.73], [7.49, 5.08, 3.3], [3.85, 1.86, 9.73], [6.41, 10.32, 1.57], [5.49, 7.35, 0.67], [4.81, 9.84, 7.36], [9.57, 6.36, 4.7], [1.37, 0.79, 10.67], [0.96, 2.66, 5.16], [1.79, 5.63, 4.67], [0.36, 8.24, 6.11], [3.51, 4.37, 7.15], [4.44, 4.47, 10.03], [5.64, 6.12, 7.71], [6.33, 8.17, 8.93], [3.57, 7.12, 3.07], [8.38, 3.28, 1.86], [6.36, 8.04, 5.97], [4.63, 1.71, 6.48], [8.53, 9.14, 4.3], [3.79, 9.92, 10.16], [0.66, 8.88, 0.55], [1.57, 4.43, 9.8], [5.24, 4.65, 2.24], [10.52, 0.47, 6.07], [0.35, 6.96, 9.41], [9.81, 0.7, 8.91], [8.37, 7.58, 1.73], [10.44, 2.96, 0.34], [2.72, 7.12, 0.43], [0.11, 3.77, 2.87], [3.73, 7.85, 6.15], [2.47, 4.12, 2.02], [4.87, 5.72, 4.94], [9.29, 1.24, 3.81], [3.87, 7.49, 8.76], [0.47, 5.56, 6.92], [0.6, 6.54, 1.93], [8.33, 9.76, 7.61], [3.22, 3.29, 4.28]], "Sn": [[2.03, 8.03, 2.06], [6.74, 6.3, 1.86], [5.26, 6.24, 9.7], [0.88, 4.74, 0.94], [8.51, 3.92, 10.57], [3.59, 5.13, 3.5], [3.08, 3.51, 8.89], [4.84, 7.84, 4.5], [2.27, 8.31, 9.63], [9.94, 7.41, 0.55], [9.93, 1.94, 2.06]], "Zn": [[4.82, 0.46, 8.81], [7.69, 9.29, 2.57], [10.42, 9.92, 7.64], [10.35, 9.38, 4.62], [1.84, 4.27, 6.15], [0.48, 2.07, 9.42], [2.16, 8.84, 6.43], [8.18, 3.76, 7.17], [5.61, 9.22, 0.12], [7.9, 7.22, 4.71], [5.34, 0.85, 2.8], [2.36, 10.55, 3.61], [9.31, 4.68, 3.86], [1.76, 1.3, 6.57], [4.56, 3.16, 0.84], [7.52, 9.68, 5.84], [10.29, 10.4, 10.59]]}}, "density": {"method": "The volume that VASP's r²SCAN+rVV10 gave after the learned potential's quench.", "known_error": "It was 4% from the measured density (root mean square) in 45 oxide glasses and dense films.", "g_per_cm3": 5.55}, "thermal_conductivity": {"method": "Calculated by the harmonic theory of Allen and Feldman, in r²SCAN+rVV10 without spin, by our plane-wave PAW DFT code. That relaxed the cell's atoms again at its volume, to 0.003 eV/Å, and found its force constants by perturbation theory, at 500 eV and Γ. They were interpolated to 4×4×4 wavevectors, with the long-ranged forces of the Born charges. A mode's diffusivity sums its couplings to the others by the heat flux, and we gave that sum's delta function a Gaussian's standard deviation of 1.1 meV, which is four spacings of the lower half of the modes. The modes have Bose–Einstein statistics, and the structure is frozen at every temperature. Anharmonicity, the long free paths of sound waves, any electrons' heat and a film's interfaces are left out.", "known_error": "It usually reads low, and it failed its check on films. For about 55 bulk oxide glasses at room temperature, it gave a median 0.8 of the measured value, and 0.65 to 1.1 for eight in ten. About a quarter of those were measured as diffusivities, which we multiplied by our own heat capacities. For 19 oxide and nitride films the median was 0.8 too, but that range was 0.5 to 1.6, and it predicted the changes between one laboratory's films no better than assuming none. In–Zn and In–Ga–Zn oxides read 0.45 to 0.75, and no oxide of Hf or Zr could be checked. Other temperatures are nearly unchecked, and the cold values can be much lower still, as Si₃N₄'s was at 100 K.", "at_300_k_w_per_m_k": 0.786, "along_x_y_and_z_at_300_k_w_per_m_k": [0.721, 0.794, 0.842], "by_temperature_w_per_m_k": {"100 K": 0.424, "150 K": 0.566, "200 K": 0.665, "250 K": 0.736, "300 K": 0.786, "400 K": 0.848, "500 K": 0.882, "600 K": 0.902}}, "dielectric_response": {"method": "Perturbation theory in r²SCAN+rVV10 by our DFT code, on a shifted 2×2×2 mesh, with the ions' part from the harmonic modes at Γ. One soft mode can dominate that part in a cell.", "known_error": "These weren't themselves checked against measurements. In 356 oxide cells both constants were a median 2% above those of a method in VASP, whose static constant erred by about 25% against measured oxides. That one was 1.6 to 1.8 times too high for five of nine films with much La or Zr, and only 0.4 to 0.6 of the four highest measured constants, those of Nb₂O₅, SrTa₂O₆, LaLuO₃ and a bismuth borate.", "electronic_dielectric_constant": 3.8, "static_dielectric_constant": 13.1, "mean_born_charges_e": {"Al": 2.96, "Ge": 3.43, "O": -1.98, "Sn": 3.98, "Zn": 2.2}}, "run_times": ["r²SCAN+rVV10 relaxation, perturbation theory with a field and Allen–Feldman sums in our DFT code (103 atoms): 552 s on 16 vCPUs (AMD EPYC)."]}